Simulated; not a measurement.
{"formula": "Na2PoO2(OH)4", "space_group": "C2/c", "property": "spin–orbit splittings at the band edges", "method": {"name": "r²SCAN with spin–orbit coupling", "program": "dft", "known_error": "In our tests on 11 semiconductors with no atom heavier than tellurium, r²SCAN's split-off energies were typically 5% under the measured ones (in Carrier and Wei, arXiv:cond-mat/0403409), while its gaps are usually too narrow, and its spin splittings have had only one test against measurement (Sakano et al., arXiv:1205.3005)."}, "notes": ["The bands, and so the gap, were made self-consistent with spin–orbit coupling, with no atom moved.", "The crystal has an inversion, which with time reversal keeps every level twofold, so no band's spins are split.", "The remaining notes are on the crystal's structure and ground state.", "Nearly all the compounds of Po from which the hull is built are copies of like elements' compounds, so a missing competing phase is likelier than usual."], "caution": "The crystal's structure or ground state is in some doubt; see the notes after the results.", "values": {"r²SCAN_gap_without_the_coupling_eV": 2.07, "r²SCAN_gap_with_the_coupling_eV": 2.1, "valence_top_at": "Γ", "conduction_bottom_at": "Γ", "valence_spin_splitting_meV": 0, "valence_spin_splitting_coefficient_α_eV_Å": 0, "conduction_spin_splitting_meV": 0, "conduction_spin_splitting_coefficient_α_eV_Å": 0}, "structure": {"cell": {"a": 5.885, "b": 10.284, "c": 9.129, "beta": 94.92}, "sites": [["Na", "4e", 0, 0.1364, 0.25], ["Na", "4e", 0, 0.7982, 0.25], ["Po", "4e", 0, 0.4776, 0.25], ["O", "8f", 0.1246, 0.3239, 0.1279], ["O", "8f", 0.1309, 0.3904, 0.6232], ["O", "8f", 0.1851, 0.0362, 0.6262], ["H", "8f", 0.0563, 0.3399, 0.0263], ["H", "8f", 0.2237, 0.0541, 0.5244]], "relaxed_in": "r²SCAN+rVV10", "starting_structure": "a guess, made by putting other elements into another crystal's structure, with its cell estimated from like compounds, by learned potentials and a fit to DFT's volumes"}, "ground_state": {"method": "r²SCAN+rVV10", "program": "dft", "energy_above_hull_meV_per_atom": 15, "magnetic_order": "none"}, "notes_on_the_results": {"notes": ["Without the coupling, neither edge is a threefold level that lies clear of the other bands, so no split-off energy is given.", "The remaining notes are on the crystal's structure and ground state.", "Spin–orbit coupling narrows the gap in r²SCAN+rVV10 little, if at all. In our tests on such compounds of Pb, Bi or Po, that gap was typically 20 to 30% narrower than HSE06's, which may itself be too wide."]}, "run_times": {"this_property": ["r²SCAN single point (26 atoms, 40 k-points): 19 s on 4 vCPUs (Intel Xeon).", "r²SCAN single point (26 atoms, 160 k-points): 10 s on 16 vCPUs (Intel Xeon).", "r²SCAN single point with band energies, 2 runs (26 atoms, 40 k-points): 9 s (bands at 21 k-points) and 15 s (bands at 85 k-points) on 16 vCPUs (Intel Xeon).", "r²SCAN+SOC single point with band energies (26 atoms, 40 k-points, with a search for the band edges over many further k-points): 7.3 min on 16 vCPUs (Intel Xeon).", "Together these used 2.1 vCPU-hours."]}}